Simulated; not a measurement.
{"formula": "WMoTeS3", "space_group": "P3m1", "property": "band gap", "method": {"name": "HSE06, without phonons or spin–orbit coupling, but for the values that name the coupling", "program": "dft", "known_error": "In our tests HSE06 closed several narrow gaps, of up to 0.3 eV, and an optical one of 0.75 eV. A zero can also be false where the real crystal has a lower symmetry."}, "notes": ["The calculation keeps the crystal's symmetry, so it could miss a gap that needs orbitals or charges to order, or atoms to pair."], "caution": "The crystal's structure or ground state is in some doubt; see the notes after the results.", "structure": {"cell": {"a": 3.251, "c": 25.888}, "sites": [["W", "1a", 0, 0, 0], ["W", "1b", "1/3", "2/3", 0.2388], ["Mo", "1a", 0, 0, 0.477], ["Mo", "1b", "1/3", "2/3", 0.7379], ["Te", "1a", 0, 0, 0.6639], ["Te", "1a", 0, 0, 0.8118], ["S", "1a", 0, 0, 0.1795], ["S", "1a", 0, 0, 0.2981], ["S", "1b", "1/3", "2/3", 0.0593], ["S", "1b", "1/3", "2/3", 0.418], ["S", "1b", "1/3", "2/3", 0.5362], ["S", "1b", "1/3", "2/3", 0.9406]], "relaxed_in": "r²SCAN+rVV10", "starting_structure": "a calculated one from the Alexandria database"}, "values": {"band_gap_eV": 0.0, "band_gap_with_spin_orbit_eV": 0.0}, "ground_state": {"method": "r²SCAN+rVV10", "program": "dft", "energy_above_hull_meV_per_atom": 65, "band_gap_eV": 0.0, "band_gap_with_spin_orbit_eV": 0.0, "magnetic_order": "none"}, "notes_on_the_results": {"notes": ["The bands touch, cross or nearly do, so any gap is under 0.05 eV.", "The band edges aren't followed once the gap has closed, so how far the bands overlap or have crossed is unknown.", "When HSE06 is made self-consistent with spin–orbit coupling, any gap is still under 0.05 eV.", "The remaining notes are on the crystal's structure and ground state.", "The ground state's bands, in r²SCAN+rVV10, touch or overlap only slightly, and that functional can close a real gap."]}, "run_times": {"this_property": ["HSE06 single point with band energies (12 atoms, 144 k-points, bands at 4 k-points): 3.9 min on 16 vCPUs (AMD EPYC).", "HSE06 single point (12 atoms, 144 k-points): 2.9 min on 16 vCPUs (AMD EPYC).", "HSE06+SOC single point (12 atoms, 144 k-points): 5.3 min on 16 vCPUs (AMD EPYC).", "Together these used 3.2 vCPU-hours."]}}